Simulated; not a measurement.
{"formula": "Na2Nb2MoS6", "space_group": "R32", "property": "orbital make-up of the electronic states", "method": {"name": "r²SCAN, with Löwdin's projections of the states", "program": "our DFT code", "known_error": "In our tests on 61 crystals, our DFT code and VASP agreed within 0.05 eV on a centre and 1 point on a share nine times in ten, but another choice of orbitals often changes a share by 10 to 60% of itself, and typically moves a centre by 0.1 eV, or by 0.3 for an early metal's d and 0.7 for a metal's p."}, "notes": ["Our DFT code projects the states on free atoms' orbitals, made orthogonal by Löwdin's method, and our own script averages over energy, so counts and shares are approximate.", "A shell's centre is the mean energy of the middle 80% of its filled states, over all its element's atoms, and its marks are the means around their 10% and 90% points. Its count includes its share of the bonds, so a formally empty shell has one too.", "Energies are from the valence-band top, and states are counted down to −17 eV. A shell may have gaps between its marks, so its centre is a mean and needn't be a level. Weight in a distant band can pull a mark far out, and the centre too.", "The shares of the highest filled and the lowest empty state are means over any states that are degenerate with them. Those within 0.3 eV can differ, since a flatter band nearby can outweigh that state.", "The rest of the states lies in shells that aren't named, such as most elements' outer s, or in no orbital, as between the atoms. Most metals' empty p shells aren't projected on, so their neighbours' counts and shares take in part of that weight.", "The remaining notes are on the crystal's structure and ground state.", "The gap in r²SCAN is typically 20 to 30% too narrow, by our tests."], "values": {"filled_shells": {"Nb 4d": {"electrons_per_atom": 4.1, "centre_eV": null, "lower_mark_eV": null, "upper_mark_eV": -0.7}, "Mo 4d": {"electrons_per_atom": 5.2, "centre_eV": -3.1, "lower_mark_eV": null, "upper_mark_eV": -0.7}, "S 3p": {"electrons_per_atom": 4.6, "centre_eV": -3.93, "lower_mark_eV": -5.9, "upper_mark_eV": -2.2}}, "shares_within_0.3_eV_of_the_valence_band_top_percent": {"Nb 4d": 40, "Mo 4d": 34, "S 3p": 21, "the rest": 5}, "shares_within_0.3_eV_of_the_conduction_band_bottom_percent": {"Nb 4d": 33, "Mo 4d": 25, "S 3p": 20, "the rest": 23}, "shares_of_the_highest_filled_state_percent": {"Mo 4d": 50, "S 3p": 26, "Nb 4d": 20, "the rest": 4}, "shares_of_the_lowest_empty_state_percent": {"Nb 4d": 41, "Mo 4d": 41, "S 3p": 9, "the rest": 9}}, "structure": {"cell": {"a": 5.768, "c": 21.854}, "sites": [["Na", "6c", 0, 0, 0.1675], ["Nb", "6c", 0, 0, 0.3335], ["Mo", "3a", 0, 0, 0], ["S", "18f", 0.0012, 0.3291, 0.0709]], "relaxed_in": "r²SCAN", "starting_structure": "a calculated one, made by putting other elements into a structure from the Materials Project or the Crystallography Open Database and relaxing it with the learned potential PET-OMat"}, "ground_state": {"method": "r²SCAN", "program": "our DFT code", "energy_above_hull_meV_per_atom": 0, "magnetic_order": "none"}, "notes_on_the_results": {"notes": ["Part of Nb 4d lies far down, among the s bands, which pull its lower mark down to −9.3 eV, and can pull its centre too, which comes out at −3.28 eV, so neither is given as a value.", "Part of Mo 4d lies far down, among the s bands, which pull its lower mark down to −8.0 eV, so that isn't given as a value."]}, "run_times": {"this_property": ["Our DFT code, r²SCAN single point with density of states (11 atoms, 5×5×5 k-mesh, 12×12×12 k-mesh for the density of states): 31 s on 16 vCPUs (Intel Xeon)."]}}